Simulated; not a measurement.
{"formula": "Sr2Ni3RhGe4", "space_group": "P-4m2", "property": "plasma frequency and Fermi velocity", "method": {"name": "r²SCAN", "program": "The DFT code and BoltzTraP2 26.3.1", "known_error": "In our tests on 28 metals, its plasma frequencies missed the measured ones by 13% in the median and were mostly too high, most of all in the magnets Fe and FeSn, at 1.7 and 2.6 times the measured."}, "notes": ["BoltzTraP2 interpolated the bands from 288 irreducible k-points. The sums over the Fermi surface are at 300 K, without spin–orbit coupling. The plasma frequency is Drude's, unscreened. All electrons are taken to have one mean free path λ, which isn't calculated. Correlations that make electrons heavier are left out.", "These are the figures of the magnetic order that is given, and can change much with that order."], "caution": "The crystal's structure or ground state is in some doubt; see the notes after the results.", "structure": {"cell": {"a": 4.169, "c": 10.093}, "sites": [["Sr", "2g", 0, 0.5, 0.2552], ["Ni", "1a", 0, 0, 0], ["Ni", "2g", 0, 0.5, 0.6217], ["Rh", "1b", 0.5, 0.5, 0], ["Ge", "1c", 0.5, 0.5, 0.5], ["Ge", "1d", 0, 0, 0.5], ["Ge", "2g", 0, 0.5, 0.8711]], "relaxed_in": "r²SCAN", "starting_structure": "a calculated one from the Alexandria database"}, "values": {"plasma_frequency_eV": 4.33, "rms_fermi_velocity_1e5_m_per_s": 5.27, "resistivity_times_mean_free_path_1e-16_ohm_m2": 14.2, "lowest_plasma_frequency_eV": 3.09, "highest_plasma_frequency_eV": 4.83, "resistivity_times_mean_free_path_along_best_axis_1e-16_ohm_m2": 11.0, "resistivity_times_mean_free_path_along_worst_axis_1e-16_ohm_m2": 34.4, "spin_polarisation_of_current_percent": 8}, "ground_state": {"method": "r²SCAN", "program": "dft", "energy_above_hull_meV_per_atom": 51, "magnetic_order": "ferromagnetic", "kind_of_order_is_decided_in_this_method": false}, "notes_on_the_results": {"notes": ["The plasma frequency is 4.83 eV in the ab plane and 3.09 along c, with a root mean square of 4.33.", "The resistivity times λ is 11.0 × 10⁻¹⁶ Ω m² in the ab plane and 34.4 along c, with a harmonic mean of 14.2.", "The mean plasma frequency is 3.17 eV for the majority spin and 2.94 eV for the minority spin, which add in squares. In these sums the two spins have 0.25 and 0.21 states per eV and atom, with root-mean-square velocities of 5.25 and 5.29 × 10⁵ m/s. With one relaxation time, the current's spin polarisation is 8%, in favour of the majority spin.", "The remaining notes are on the crystal's structure and ground state.", "The magnetic order is undecided, since the lowest states are too close to rank with confidence. DFT often gives a metal weak moments that the real one lacks, so this one's may not be real."]}, "run_times": {"this_property": ["r²SCAN single point with band energies, 5 runs (10 atoms, 576 k-points, spin-polarised): from 24 s (bands at 50 k-points) to 77 s (bands at 320 k-points) on 16 vCPUs (AMD EPYC), summing to 4.4 min.", "BoltzTraP2, band interpolation and Boltzmann transport, 3 runs (10 atoms, 17 bands): from 9 s (50 irreducible k-points) to 12 s (288 irreducible k-points) on 4 vCPUs (AMD EPYC), summing to 32 s.", "Together these used 73 vCPU-minutes."]}}